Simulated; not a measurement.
{"formula": "Sr2CrN3", "space_group": "P-1", "property": "refractive index and optical absorption", "method": {"name": "r²SCAN by independent particles, moved to HSE06's gap, without excitons, local fields, phonons or spin–orbit coupling", "program": "dft", "known_error": "In our test on pyrite, in which so large a shift was set by d levels, this method put the edge of absorption over 1 eV too high."}, "notes": ["The onsets share the error of HSE06's gap. In our tests on eight compounds of Cr, Fe, Co or Ni without moments, HSE06's gap was always wider than the measured one, by 0.5 to 2.3 eV, about as much as it lay above plain r²SCAN's.", "Coordinates of k are in the reciprocal axes of the conventional cell."], "caution": "Some of these results are doubtful; see the notes after them.", "structure": {"cell": {"a": 5.717, "b": 5.952, "c": 6.644, "alpha": 72.94, "beta": 67.99, "gamma": 64.38}, "sites": [["Sr", "2i", 0.084, 0.1851, 0.1699], ["Sr", "2i", 0.3417, 0.557, 0.3031], ["Cr", "2i", 0.3617, 0.0575, 0.6819], ["N", "2i", 0.1327, 0.3541, 0.7372], ["N", "2i", 0.3089, 0.9162, 0.4923], ["N", "2i", 0.4004, 0.8377, 0.909]], "relaxed_in": "r²SCAN", "starting_structure": "a measured one from the Crystallography Open Database"}, "values": {"refractive_index_at_long_wavelengths": 2.5, "electronic_permittivity": 6.26, "refractive_index_at_589_nm": 2.9, "refractive_index_at_589_nm_by_polarisation": {"at 4° from a": 2.55, "nearly perpendicular to the ac plane": 2.77, "at 20° from c": 3.33}, "birefringence_at_long_wavelengths": 0.427, "birefringence_at_589_nm": 0.778, "abbe_number": null, "onset_of_direct_absorption_at_1_per_μm_eV": 2.08, "onset_above_band_gap_eV": 0.12, "onset_of_direct_absorption_at_10_per_μm_eV": 2.36, "direct_absorption_at_589_nm_per_μm": 1.6, "efficiency_of_an_ideal_solar_cell_0.5_μm_thick_by_direct_absorption_percent": 20.0}, "ground_state": {"method": "r²SCAN", "program": "dft", "energy_above_hull_meV_per_atom": 0, "magnetic_order": "none"}, "notes_on_the_results": {"notes": ["The shift to HSE06's gap, of 1.01 eV, is probably set by d or f levels. It would then be false for the other transitions, and this spectrum far from the real one.", "Every transition is moved up by 1.01 eV, which makes the least direct gap 2.01 eV, as in HSE06. The band gap in HSE06 is 1.95 eV, and without phonons nothing is absorbed between the two.", "The transition across r²SCAN's least direct gap, at a point near k = (0, 0.28, −0.15), is weak: its Kane energy 2|p|²/m is 0.02 eV, as a mean over polarisations. No transition at that point up to 3.0 eV higher has a mean Kane energy of 1 eV.", "Some polarisation reaches 1 per μm at 2.04 eV, and at 2.29 eV all of them do, a spread of 0.25 eV.", "Up to 9 eV, the mean ε₂, smoothed, has peaks of 1.9 at 2.4 eV, 5.9 at 4.5 eV, 7.0 at 5.2 eV and 7.5 at 7.2 eV.", "Light of 589 nm lies above the direct gap, so the index there is the real part of a complex one, which we haven't tested and which can change fast with the wavelength. The mean index doesn't rise from 656 nm to 486, where it is 2.73 and 2.64, so it has no Abbe number.", "Sunlight (AM1.5G) offers 15.7 mA/cm² above the band gap of 1.95 eV, of which a film 500 nm thick on a mirror, with no reflection at its front, absorbs 13.1. With only the radiative loss of a perfect absorber with that gap, a film's efficiency would be 20.0%. That is as uncertain as the absorption near the edge.", "The shift exceeds the gap that it corrects, so the strength of the absorption near the edge is uncertain.", "The remaining notes are on the crystal's structure and ground state.", "At its size, the gap in r²SCAN is typically 20 to 40% too narrow, by our tests, and can be under half the real one."]}, "run_times": {"this_property": ["HSE06 single point with band energies (12 atoms, 100 k-points, bands at 6 k-points): 2.9 min on 16 vCPUs (AMD EPYC).", "r²SCAN single point with independent-particle optics, 2 runs (12 atoms, 180 k-points): 11 s (1 k-point for the optics, 47 empty bands) and 1.7 min (70 empty bands) on 16 vCPUs (AMD EPYC).", "Together these used 76 vCPU-minutes."]}}